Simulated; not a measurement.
{"formula": "Ba4SeS3", "space_group": "Cmmm", "property": "point defect", "of": {"defect": "Cl on S's site", "site": ["S", "4e", 0.25, 0.25, 0]}, "method": {"name": "r²SCAN+rVV10 supercell at one k-point, searched from several starting structures in PBEsol, corrected for its size, and set against HSE06's band edges", "program": "VASP 6.6.1, with our DFT code for the band edges and the permittivity, and pydefect 0.10.1 for the correction"}, "notes": ["The remaining notes are on the crystal's structure and ground state.", "The gap in r²SCAN+rVV10 is typically 20 to 30% too narrow, by our tests."], "caution": "Some of these results are doubtful; see the notes after them.", "structure": {"cell": {"a": 9.118, "b": 12.894, "c": 4.558}, "sites": [["Ba", "4g", 0.2446, 0, 0], ["Ba", "4j", 0, 0.2473, 0.5], ["Se", "2c", 0.5, 0, 0.5], ["S", "2d", 0, 0, 0.5], ["S", "4e", 0.25, 0.25, 0]], "relaxed_in": "r²SCAN+rVV10", "starting_structure": "a calculated one from the Alexandria database"}, "values": {"host_band_gap_eV": 2.99, "stable_charges": [1, 0], "further_charges_may_be_stable": true, "transition_levels": [{"charges": "+1/0", "above_valence_band_eV": 2.96, "below_conduction_band_eV": 0.04, "kind": "shallow donor"}], "formation_energy_with_fermi_level_at_valence_band_top_eV": {"+1": -2.75, "0": 0.2}, "formation_energy_with_fermi_level_in_mid_gap_eV": -1.26, "growth_for_these_energies": {"favours_the_defect": "most", "chemical_potentials_from_elements_at_0_K_eV": {"Cl": -4.31, "S": -4.43}, "in_equilibrium_with": ["the phases into which the crystal would decompose, in its place", "solid BaS from the Materials Project", "solid Ba₆S₅Cl from Alexandria"]}}, "ground_state": {"method": "r²SCAN+rVV10", "program": "our DFT code", "energy_above_hull_meV_per_atom": 5, "magnetic_order": "none"}, "notes_on_the_results": {"notes": ["Charges from +1 to −1 were calculated, in a supercell of 48 atoms whose images lie 12.1 Å apart. There, at one mean-value k-point, away from Γ, VASP relaxed eight defect structures with PBEsol, and then, with r²SCAN+rVV10, the best at each charge that the defect held. A relaxation stops, often at its first step in the second functional, once it is predicted to gain under 4 meV more in the first or 8 meV in the second, and that gain is counted. One that runs out of steps may have up to 50 meV left. The size correction (after Kumagai and Oba) uses a static permittivity of 12.7. Of two sites it is on the one that is lowest at a charge of +1, by 0.15 eV in PBEsol. Its other charges were started only there, and on another site its levels may differ.", "Aligned by the mean electrostatic potential, HSE06's valence-band top lies 0.37 eV below r²SCAN+rVV10's, and its conduction-band bottom 0.29 eV above r²SCAN+rVV10's, whose gap is 2.33 eV with the supercell's settings. Unless it is said below, a deep level stays put while those edges move, so its depth changes by that edge's shift.", "The level (+1/0) is shallow: no deeper state of its electron was found by a search that began in PBEsol, and a hydrogen-like model with a calculated band mass of 0.41 free-electron masses binds it by roughly 0.035 eV.", "At a charge of +1, it has 6 Ba at 3.35 Å, where S had 6 Ba at 3.22 Å.", "These energies put the crystal 5 meV per atom above its competing phases of other formulas, which is within the functional's error, so it is taken as level with them, which narrows the chemical potentials' range or fixes them.", "At a charge of −1 the extra electrons spread widely from each of the search's usual starting structures that settled in PBEsol, whose conduction band lies too low. So two distorted starting structures were relaxed again at a k-point where that band lies 0.58 eV higher. None gave a settled structure with those electrons localised in the gap. A DX centre isn't ruled out.", "Cl₂ is taken as no richer than at 1000 K and 1 bar, and all else is at 0 K. With the Fermi level less than 2.75 eV above the valence-band top its energy is below zero, so it would form until it had pushed the Fermi level back.", "Only the nearest neighbours are listed, so longer bonds may be left out. HSE06 often makes so wide a gap too narrow, by a few tenths of an eV or, in the widest, by over 2 eV, so levels may lie further from one edge or both than is given, and one just inside the true gap may be missed. The edges' error also passes into the formation energies of charged states, and of those with a shallow or localised carrier."], "on_the_method": {"known_error": "Twenty donors' levels were 0.15 eV from measured ones on average, but the seven deeper than 0.1 eV were 0.4 off and the worst 1.4; formation energies were 0.5 eV off for Schottky and Frenkel pairs, nearly all in halides, and a like calculation of neutral oxygen vacancies was 0.8 eV off."}}, "run_times": {"this_property": ["Our DFT code, r²SCAN single point, 2 runs (8 atoms): 7 s (32 k-points) and 11 s (128 k-points) on 4 vCPUs (AMD EPYC).", "Our DFT code, r²SCAN single point with band energies, 2 runs (8 atoms, 32 k-points): 9 s (bands at 15 k-points) and 15 s (bands at 63 k-points) on 4 vCPUs (AMD EPYC).", "Our DFT code, HSE06 single point with band energies (8 atoms, 45 k-points, bands at 3 k-points): 53 s on 16 vCPUs (Intel Xeon).", "Our DFT code, r²SCAN single point with band energies (8 atoms, 105 k-points, bands at 4 k-points): 14 s on 4 vCPUs (Intel Xeon).", "Our DFT code, r²SCAN DFPT Γ-point phonons, permittivity and Born charges with their ground state (8 atoms, 54 k-points, further k-points of its own for the field's response): 37 s on 16 vCPUs (Intel Xeon).", "pydefect, finite-size charge corrections, 7 runs: 2 to 3 s each on 4 vCPUs, summing to 17 s.", "Its runs, timed or not, include those on the perfect crystal, and any on an element, but not those behind its hull of competing phases."]}}